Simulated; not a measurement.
{"formula": "V2Ir3Pt3", "space_group": "P-6m2", "property": "magnetic ordering temperature, exchange couplings and magnons", "method": {"name": "r²SCAN linear response, with a classical Monte Carlo", "program": "The DFT code and UppASD 6.0.2"}, "notes": ["The spins are turned slightly, with all the electrons free to relax, and the energy is mapped on E = −Σ J e·e over pairs of unit vectors, so a positive J favours parallel spins.", "The Curie–Weiss temperature is much rougher than an ordering temperature, and can have the wrong sign where couplings compete.", "A coupling's neighbours are the number of such pairs that an atom of its first site has, on average.", "An element's sites are numbered as they come in the structure.", "The values leave out spin–orbit coupling.", "The remaining notes are on the crystal's structure and ground state.", "r²SCAN can give a metal moments that are too large, or that the real one lacks, and can choose the wrong order."], "caution": "Some of these results are doubtful; see the notes after them.", "structure": {"cell": {"a": 5.482, "c": 4.363}, "sites": [["V", "1a", 0, 0, 0], ["V", "1d", "1/3", "2/3", 0.5], ["Ir", "3j", 0.4984, 0.5016, 0], ["Pt", "3k", 0.834, 0.166, 0.5]], "relaxed_in": "r²SCAN", "starting_structure": "a calculated one from the Open Quantum Materials Database"}, "values": {"curie_temperature_K": 137, "mean_field_temperature_K": 202, "curie_weiss_temperature_K": 202, "model_keeps_the_order": true, "magnon_bandwidth_meV": 263, "spin_wave_stiffness_meV_Å2": 818, "exchange_stiffness_pJ_per_m": 2.1, "mean_spins_with_what_they_induce_μB": {"V1": 0.72}, "chief_couplings": [{"pair": "V1–V1", "distance_Å": 4.36, "neighbours": 2, "J_meV": -2.0}, {"pair": "V1–V1", "distance_Å": 5.48, "neighbours": 6, "J_meV": 8.5}, {"pair": "V1–V1", "distance_Å": 7.01, "neighbours": 12, "J_meV": 0.36}, {"pair": "V1–V1", "distance_Å": 8.73, "neighbours": 2, "J_meV": 0.5}, {"pair": "V1–V1", "distance_Å": 9.49, "neighbours": 6, "J_meV": -1.1}, {"pair": "V1–V1", "distance_Å": 10.3, "neighbours": 12, "J_meV": 0.15}, {"pair": "V1–V1", "distance_Å": 10.96, "neighbours": 6, "J_meV": 0.8}]}, "ground_state": {"method": "r²SCAN", "program": "dft", "energy_above_hull_meV_per_atom": 73, "magnetic_order": "ferromagnetic", "kind_of_order_is_decided_in_this_method": false}, "notes_on_the_results": {"notes": ["In this calculation it is a metal. The moment on V2 (0.14 μB) counts as induced, and not as a spin. Induced moments are by Hirshfeld's partitioning.", "All of one atom's couplings add up to: V1 +52.2 meV. The model fades them out between 12 and 24 Å, and each sum is of the faded ones, though the chief couplings are given whole.", "In the model this order is stable against every small turn, so no spiral, canting or other order lies lower.", "Moments this small change their size as they turn, which the model leaves out, so the temperatures may be wrong by a factor of two or more.", "The magnons are from linear spin-wave theory without anisotropy. Their stiffness is the geometric mean of three principal values that run from 530 to 1000 meV Å². The higher magnons would be broadened by the electrons' spin flips. The model holds these small moments at a fixed size, so its magnons may be far off.", "The response is on a k-mesh of 972 points, with a smearing of 0.1 eV.", "A metal's distant couplings converge slowly. In our test on 142 metals of up to 16 atoms, by the force theorem, a k-mesh 1.5 times as fine, with the couplings faded out by 36 Å, changed the mean-field temperature by a median 1%. It changed those stiffnesses and magnon speeds that we would give as values by a median 3%, and one in ten by over 14%, and it reversed the order's stability against small turns in 9 of the metals.", "The remaining notes are on the crystal's structure and ground state.", "The magnetic order is undecided, since the lowest states are too close to rank with confidence."]}, "run_times": {"this_property": ["r²SCAN single point (8 atoms, 150 k-points, spin-polarised, light settings): 11 s on 4 vCPUs (Intel Xeon).", "r²SCAN single point with exchange couplings (8 atoms, 972 k-points, spin-polarised): 10 min on 8 vCPUs (Intel Xeon).", "UppASD, classical Heisenberg Monte Carlo temperature scan with the model's ground state and spin waves (1 spin and 263 couplings per cell, supercells of some thousands of spins): 4.7 min on 2 vCPUs (AMD EPYC).", "Together these used 93 vCPU-minutes."]}}